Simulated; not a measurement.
{"formula": "Sb4Te3Se3", "space_group": "Cm", "property": "Mössbauer parameters", "of": {"nucleus": "121Sb"}, "method": {"name": "r²SCAN+rVV10", "program": "dft", "known_error": "These runs use's own PAW data, which differ from the ground state's."}, "notes": ["The parameters are for atoms at rest. Velocities are for the γ ray of 37.13 keV. The coupling is eQVzz, for the ground level's tabulated quadrupole moment Q of −543 mb (Stone, IAEA, INDC(NDS)-0833, 2021). A site's number counts its element's sites in the structure's order.", "Spin–orbit coupling is left out, which can move the gradients at and beside Sb and Te. In our tests it moved some heavy elements' by next to nothing, and Bi's in Bi₂Se₃ by over half.", "Where the asymmetry is near 1, the signs and Vzz's axis say little.", "The remaining notes are on the crystal's structure and ground state.", "Without spin–orbit coupling, a narrow gap in r²SCAN+rVV10 of a compound of Sb, Te, Hg or Tl can be too wide as well as too narrow.", "With spin–orbit coupling a gap in r²SCAN+rVV10 is usually too narrow, so it needn't be nearer the real one than the gap without."], "values": {"sites": {"Sb1": {"isomer_shift_mm_per_s": -6.49, "quadrupole_coupling_mm_per_s": -0.24, "Vzz_1e21_V_per_m2": 0.54, "asymmetry": 0.38, "Vzz_axis": "at 73° to its shortest bond (to Te)"}, "Sb2": {"isomer_shift_mm_per_s": -6.59, "quadrupole_coupling_mm_per_s": -2.12, "Vzz_1e21_V_per_m2": 4.83, "asymmetry": 0.01, "Vzz_axis": "at 13° to its shortest bond (to Se)"}, "Sb3": {"isomer_shift_mm_per_s": -6.39, "quadrupole_coupling_mm_per_s": 0.2, "Vzz_1e21_V_per_m2": -0.45, "asymmetry": 0.81, "Vzz_axis": "along a"}, "Sb4": {"isomer_shift_mm_per_s": -7.15, "quadrupole_coupling_mm_per_s": 2.16, "Vzz_1e21_V_per_m2": -4.92, "asymmetry": 0.38, "Vzz_axis": "along its bonds to Se and Te"}}, "mean_isomer_shift_mm_per_s": -6.66}, "structure": {"cell": {"a": 20.249, "b": 4.159, "c": 7.199, "beta": 96.93}, "sites": [["Sb", "2a", 0, 0, 0], ["Sb", "2a", 0.18, 0, 0.3882], ["Sb", "2a", 0.497, 0, 0.4999], ["Sb", "2a", 0.6774, 0, 0.8989], ["Te", "2a", 0.4118, 0, 0.8073], ["Te", "2a", 0.7654, 0, 0.5894], ["Te", "2a", 0.9111, 0, 0.3011], ["Se", "2a", 0.0896, 0, 0.6988], ["Se", "2a", 0.2529, 0, 0.0877], ["Se", "2a", 0.5884, 0, 0.197]], "relaxed_in": "r²SCAN+rVV10", "starting_structure": "a calculated one from the Materials Project"}, "ground_state": {"method": "r²SCAN+rVV10", "program": "dft", "energy_above_hull_meV_per_atom": 3, "magnetic_order": "none"}, "notes_on_the_results": {"notes": ["By Löwdin's projections in the DFT code, Sb1's valence shell holds 1.93 s and 2.67 p electrons, of which the p orbital along the axis of Vzz holds 0.89 electrons, and the two across it 0.89 each on average; Sb2's valence shell holds 1.92 s and 2.61 p electrons, of which the p orbital along the axis of Vzz holds 0.83 electrons, and the two across it 0.89 each on average; Sb4's valence shell holds 1.94 s and 2.52 p electrons, of which the p orbital along the axis of Vzz holds 0.88 electrons, and the two across it 0.82 each on average. These counts move charge from anions to cations, so they compare only between sites with like neighbours, and to about 0.03 electron. In our tests an imbalance of under 0.2 electron followed the gradient poorly. In a few test crystals an s electron was worth about −19 mm/s of shift, and a p electron +1.", "The isomer shift is against InSb, from the density at the nucleus by a straight line that is fitted to the measured shifts of 16 sites. How well it ranks similar crystals hasn't been tested."]}, "run_times": {"this_property": ["r²SCAN+rVV10 single point with electric field gradients (10 atoms, 1,440 k-points): 84 s on 16 vCPUs (Intel Xeon).", "r²SCAN+rVV10 single point with electric field gradients on a coarser k-mesh as a check (10 atoms, 756 k-points): 50 s on 16 vCPUs (Intel Xeon).", "r²SCAN+rVV10 single point (10 atoms, 144 k-points): 28 s on 16 vCPUs (Intel Xeon).", "Together these used 43 vCPU-minutes."]}}